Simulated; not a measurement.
{"series": "CH3C(C)CH*, on the clean faces of conductors", "what_changes": "the face", "about": "These values are gathered from the members' own records, and the series may have further members that aren't given here. A pair of members is compared in the methods that have both. The methods disagree on it if two put it in opposite orders, each by more than any stated margin, and it's otherwise too close to tell if one is within that margin. Signs are counted likewise. A percentage is null where the mean size is within the margin. Agreement between methods doesn't show that they're right.", "quantities": [{"quantity": "the energy of 4 CH4(g) → CH3C(C)CH* + 6 H2(g), in eV", "methods_and_checks": ["Plane-wave PAW DFT. rev-vdW-DF2 made the structures and vibrations, from starts that learned potentials proposed, and r²SCAN+rVV10, optB88-vdW and RPBE are single points on those structures. optB88-vdW is close kin to rev-vdW-DF2, so their agreement shows little, and RPBE has no dispersion, so it binds large fragments too weakly. A star marks what is adsorbed. Each fragment is alone in its cell on a clean face, where a film that grows is crowded and rough. Energies are electronic, with no zero-point energy unless they say so. Against 9 binding energies of H, O and small molecules on Ru, Rh and Ir, derived from measurements, the mean absolute error was 0.33 eV (29% of the mean size) in rev-vdW-DF2, 0.49 (43%) in r²SCAN+rVV10, 0.33 (29%) in optB88-vdW and 0.29 (25%) in RPBE. In rev-vdW-DF2, all of them were too strong. RPBE's error is mostly that of NH₃ and two alkanes, which it binds too weakly or not at all. In rev-vdW-DF2, 7 differences between them of over 0.2 eV (0.61 on average) were 25% off, and 100% had the right sign. So rev-vdW-DF2 missed our pass mark (0.2 eV and 25%, with differences under 50% off and 85% right in sign). Trends between faces are barely tested. No measured case had a halogen, a precursor or a large ligand, or was on Mo or a compound."], "members": [{"member": "Al₃Sc(111)", "rev-vdW-DF2": 3.99, "r²SCAN+rVV10": 4.48, "optB88-vdW": 3.9, "RPBE": 5.24}, {"member": "Al₃Ti(110)", "rev-vdW-DF2": 4.06, "r²SCAN+rVV10": 4.6, "optB88-vdW": 3.93, "RPBE": 5.25}, {"member": "CoAl(110)", "rev-vdW-DF2": 4.07, "r²SCAN+rVV10": 4.44, "optB88-vdW": 4.13, "RPBE": 5.45}, {"member": "Ir(111)", "rev-vdW-DF2": 3.22, "r²SCAN+rVV10": 3.47, "optB88-vdW": 3.36, "RPBE": 4.61}, {"member": "Mo(110)", "rev-vdW-DF2": 2.47, "r²SCAN+rVV10": 2.79, "optB88-vdW": 2.57, "RPBE": 3.79}, {"member": "Mo₃Si(110)", "rev-vdW-DF2": 3.56, "r²SCAN+rVV10": 4.1, "optB88-vdW": 3.58, "RPBE": 4.84}, {"member": "Mo₅Si₃(110)", "rev-vdW-DF2": 4.01, "r²SCAN+rVV10": 4.49, "optB88-vdW": 4.04, "RPBE": 5.34}, {"member": "Ni(111)", "rev-vdW-DF2": 3.92, "r²SCAN+rVV10": 4.49, "optB88-vdW": 4.0, "RPBE": 5.37}, {"member": "NiAl(110)", "rev-vdW-DF2": 4.81, "r²SCAN+rVV10": 5.21, "optB88-vdW": 4.78, "RPBE": 6.13}, {"member": "Rh(111)", "rev-vdW-DF2": 3.43, "r²SCAN+rVV10": 3.71, "optB88-vdW": 3.54, "RPBE": 4.83}, {"member": "Ru(0001)", "rev-vdW-DF2": 2.9, "r²SCAN+rVV10": 3.21, "optB88-vdW": 3.02, "RPBE": 4.3}, {"member": "Ru(10-11)", "rev-vdW-DF2": 2.44, "r²SCAN+rVV10": 2.72, "optB88-vdW": 2.64, "RPBE": 3.85}, {"member": "Ru(10-15)", "rev-vdW-DF2": 2.42, "r²SCAN+rVV10": 2.73, "optB88-vdW": 2.52, "RPBE": 3.89}, {"member": "TaSi₂(10-12)", "rev-vdW-DF2": 2.98, "r²SCAN+rVV10": 3.44, "optB88-vdW": 2.94, "RPBE": 4.36}, {"member": "W(110)", "rev-vdW-DF2": 2.25, "r²SCAN+rVV10": 2.39, "optB88-vdW": 2.39, "RPBE": 3.51}, {"member": "γ-TiAl(110)", "rev-vdW-DF2": 3.69, "r²SCAN+rVV10": 4.18, "optB88-vdW": 3.62, "RPBE": 4.93}, {"member": "ε-TaN(10-11)", "rev-vdW-DF2": 3.13, "r²SCAN+rVV10": 3.58, "optB88-vdW": 3.09, "RPBE": 4.38}, {"member": "θ-CuAl₂(101)", "rev-vdW-DF2": 4.48, "r²SCAN+rVV10": 4.95, "optB88-vdW": 4.38, "RPBE": 5.76}], "agreement": {"margin": 0.05, "all methods but RPBE": {"on_each_member's_sign": {"agree": 18, "disagree": 0}, "on_each_pair's_order": {"agree": 135, "disagree": 7, "too_close_to_tell": 11}}, "all methods": {"on_each_member's_sign": {"agree": 18, "disagree": 0}, "on_each_pair's_order": {"agree": 134, "disagree": 8, "too_close_to_tell": 11}}, "r²SCAN+rVV10 against rev-vdW-DF2": {"on_each_member's_sign": {"agree": 18, "disagree": 0}, "on_each_pair's_order": {"agree": 140, "disagree": 1, "too_close_to_tell": 12}, "mean_difference": 0.397, "mean_absolute_difference_as_percent_of_the_mean_size": 11.6, "mean_absolute_difference_in_changes_between_members_as_percent_of_their_mean_size": 15.7}, "optB88-vdW against rev-vdW-DF2": {"on_each_member's_sign": {"agree": 18, "disagree": 0}, "on_each_pair's_order": {"agree": 140, "disagree": 3, "too_close_to_tell": 10}, "mean_difference": 0.0333, "mean_absolute_difference_as_percent_of_the_mean_size": 2.6, "mean_absolute_difference_in_changes_between_members_as_percent_of_their_mean_size": 12.9}, "RPBE against rev-vdW-DF2": {"on_each_member's_sign": {"agree": 18, "disagree": 0}, "on_each_pair's_order": {"agree": 141, "disagree": 2, "too_close_to_tell": 10}, "mean_difference": 1.33, "mean_absolute_difference_as_percent_of_the_mean_size": 38.8, "mean_absolute_difference_in_changes_between_members_as_percent_of_their_mean_size": 10.6}}}]}